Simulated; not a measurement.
{"formula": "MnMoO4", "space_group": "C2/m", "property": "relaxed structure and ground state", "method": {"name": "LAK", "program": "VASP 6.6.1", "in_general": "The crystal is relaxed with density functional theory in VASP, a plane-wave PAW code, using LAK, a meta-GGA functional, with spin. DFT starts from a learned potential's guess (PET-MAD or PET-OMat) where that lies near the starting structure, and from the starting structure too where the guess goes far. A few collinear magnetic orders are tried wherever a moment survives, and the relaxation keeps the starting symmetry unless such an order lowers it. All this is at 0 K, for perfectly ordered crystals, without zero-point energy, spin–orbit coupling, a Hubbard U or long-range dispersion forces. VASP gives the energies, forces and stresses, and our own optimiser moves the atoms and the cell, with the stress corrected for the finite cutoff."}, "values": {"volume_Å3_per_atom": 14.41, "density_g_per_cm3": 4.13, "formation_energy_eV_per_atom": -2.277, "band_gap_eV": 2.14, "least_direct_gap_eV": 2.15, "magnetic_order": "antiferromagnetic", "net_spin_moment_μB_per_formula_unit": 0.0, "largest_atomic_spin_moment_μB": 4.13}, "structure": {"cell": {"a": 10.547, "b": 9.536, "c": 7.171, "beta": 106.42}, "sites": [["Mn", "4g", 0, 0.183, 0], ["Mn", "4i", 0.207, 0, 0.3646], ["Mo", "4h", 0, 0.251, 0.5], ["Mo", "4i", 0.2711, 0, 0.9078], ["O", "4i", 0.1425, 0, 0.0376], ["O", "4i", 0.2015, 0, 0.6531], ["O", "8j", 0.0429, 0.153, 0.3099], ["O", "8j", 0.135, 0.3473, 0.0268], ["O", "8j", 0.1381, 0.3546, 0.6089]], "relaxed_in": "LAK", "starting_structure": "a measured one from the Crystallography Open Database", "before_relaxation": {"space_group": "C2/m", "cell": {"a": 10.469, "b": 9.516, "c": 7.143, "beta": 106.28}, "sites": [["Mn", "4g", 0, 0.183, 0], ["Mn", "4i", 0.2047, 0, 0.3613], ["Mo", "4h", 0, 0.2516, 0.5], ["Mo", "4i", 0.2707, 0, 0.905], ["O", "4i", 0.1413, 0, 0.0365], ["O", "4i", 0.2029, 0, 0.6534], ["O", "8j", 0.0416, 0.1545, 0.3096], ["O", "8j", 0.1355, 0.3496, 0.0302], ["O", "8j", 0.1369, 0.3548, 0.6083]]}}, "measured": ["Measured at an unlisted temperature: a = 10.469 Å, b = 9.516 Å, c = 7.143 Å and β = 106.28° (Abrahams and Reddy, Journal of Chemical Physics 43, 2533, 1965; COD 1527061). The relaxed volume is 1.3% larger. In the measured cell, the relaxed fractional coordinates put every atom within 0.04 Å of its measured place."], "notes_on_the_results": {"notes": ["Relaxed MnMoO₄: space group C2/m, 24 atoms in the primitive cell, 14.41 Å³ per atom, 4.13 g/cm³", "Neighbours: Mn1 and Mn2 have 6 O at 2.09 to 2.27 Å [MnO₆ octahedron, angles 79 to 99°]. Mo1 and Mo2 have 4 O at 1.75 to 1.85 Å [MoO₄ tetrahedron, angles 106 to 118°]. O1 has 1 Mo at 1.85 Å and 3 Mn (1 at 2.25 and 2 at 2.27 Å). O2, O4 and O5 have 1 Mo at 1.75 to 1.76 Å and 1 Mn at 2.09 to 2.11 Å (Mo–O–Mn 155 to 166°). O3 has 1 Mo at 1.81 Å and 2 Mn at 2.16 and 2.21 Å. The shortest Mn–Mn distance is 3.38 Å and Mn–Mo 3.53 Å.", "Formation energy: −2.277 eV per atom, from antiferromagnetic δ-Mn (space group Im-3m, not its usual form), bcc Mo (space group Im-3m) and O₂ molecules.", "Magnetism: antiferromagnetic, with no net moment. Spins are parallel out to 5.13 Å, and opposed in all of the Mn2–Mn2 pairs at 5.26 Å and in all of the Mn1–Mn1 pairs at 5.43 Å. The moments within atomic spheres, whose radii are about 0.4 of each atom's shortest bond and so grow with it, are Mn1 ±4.13, Mn2 ±4.12, Mo2 ±0.04, O1 ±0.04 μB.", "This is the lowest state found from 12 collinear starts. On the structure relaxed from parallel spins, rougher runs with fewer k-points give the states these energies in meV per Mn, by the share of pairs that are opposed: this order (none of Mn1–Mn2 at 3.38 Å, none of Mn2–Mn2 at 5.13 Å and all at 5.26 Å), −11.6; none of Mn1–Mn2 at 3.38 Å, half of Mn2–Mn2 at 5.13 Å and all at 5.26 Å, −9.6; none of Mn1–Mn2 at 3.38 Å, all of Mn2–Mn2 at 5.13 Å and all at 5.26 Å, −9.0; all of Mn1–Mn2 at 3.38 Å, none of Mn2–Mn2 at 5.13 Å and none at 5.26 Å, −1.6; parallel, 0. With the full k-points, and relaxed only where that promised a gain, this state lies 9.4 meV per Mn below parallel spins. Relaxing this order promised next to no gain, so its structure is the one to which the parallel start relaxed. The list leaves out further states, from −7.4 up.", "Band gap (LAK): 2.14 eV, indirect. The least direct gap is 2.15 eV. That is in the zone of the magnetic cell, which is twice as large as the crystal's primitive cell and folds its bands."]}, "run_times": {"this_calculation": ["The learned potential PET-OMat, first guess at the structure, which DFT may not use (24 atoms): 8 s on 4 vCPUs (AMD EPYC).", "VASP, LAK single point, 9 runs (24 atoms, spin-polarised, light settings): from 11 min (18 k-points) to 17 min (12 k-points) on 4 vCPUs (AMD EPYC), summing to 2.1 h.", "VASP, LAK single point, 11 runs (spin-polarised): from 9.6 min (48 atoms, 6 k-points, light settings) to 2.0 h (48 atoms, 36 k-points) on 16 vCPUs, summing to 4.8 h.", "The learned potential PET-OMat, finite-difference Hessian to precondition DFT's relaxation (24 atoms): 12 s on 4 vCPUs (AMD EPYC).", "VASP, LAK relaxation (24 atoms, 18 k-points, spin-polarised, 4 steps): 21 min on 16 vCPUs (AMD EPYC).", "VASP, LAK single point with band energies (48 atoms, 36 k-points, bands at 93 k-points, spin-polarised): 2.6 h on 32 vCPUs (Intel Xeon).", "Together these used 175 vCPU-hours."]}}